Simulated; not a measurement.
{"formula": "BaCrSeO6", "space_group": "C2", "property": "orbital make-up of the electronic states", "method": {"name": "r²SCAN, with Löwdin's projections of the states", "program": "our DFT code", "known_error": "In our tests on 61 crystals, our DFT code and VASP agreed within 0.05 eV on a centre and 1 point on a share nine times in ten, but another choice of orbitals often changes a share by 10 to 60% of itself, and typically moves a centre by 0.1 eV, or by 0.3 for an early metal's d and 0.7 for a metal's p."}, "notes": ["Our DFT code projects the states on free atoms' orbitals, made orthogonal by Löwdin's method, and our own script averages over energy, so counts and shares are approximate.", "A shell's centre is the mean energy of the middle 80% of its filled states, over all its element's atoms, and its marks are the means around their 10% and 90% points. Its count includes its share of the bonds, so a formally empty shell has one too.", "What a shell has below the lowest energy that is counted, as in the 2s bands of N, O and F, is left out, so its count can be short.", "Energies are from the valence-band top, and states are counted down to −12 eV, or −17 for Ba 5p. A shell may have gaps between its marks, so its centre is a mean and needn't be a level. Weight in a distant band can pull a mark far out, and the centre too.", "The shares of the highest filled and the lowest empty state are means over any states that are degenerate with them. Those within 0.3 eV can differ, since a flatter band nearby can outweigh that state.", "The rest of the states lies in shells that aren't named, such as most elements' outer s, or in no orbital, as between the atoms. Most metals' empty p shells aren't projected on, so their neighbours' counts and shares take in part of that weight.", "The empty d shell of Ba is projected on for the shares, and not for the counts.", "The d shell of Ba is wide enough to take in part of the neighbours' states, so its weight in the filled states can be too high.", "These states are calculated without spin–orbit coupling, which would split Ba 5p and Se 4p.", "The remaining notes are on the crystal's structure and ground state.", "r²SCAN can choose the wrong magnetic order, or give one to a crystal that really has none."], "caution": "The crystal's structure or ground state is in some doubt; see the notes after the results.", "structure": {"cell": {"a": 5.05, "b": 8.49, "c": 5.776, "beta": 91.51}, "sites": [["Ba", "2a", 0, 0, 0], ["Cr", "2b", 0, 0.6727, 0.5], ["Se", "2b", 0, 0.3296, 0.5], ["O", "4c", 0.1106, 0.4887, 0.68], ["O", "4c", 0.183, 0.1935, 0.6797], ["O", "4c", 0.2078, 0.8007, 0.6839]], "relaxed_in": "r²SCAN", "starting_structure": "a calculated one from the Alexandria database"}, "values": {"filled_shells": {"Ba 5p": {"electrons_per_atom": 5.9, "centre_eV": -11.0, "lower_mark_eV": -11.5, "upper_mark_eV": -9.5}, "Cr 3d": {"electrons_per_atom": 3.9, "centre_eV": -2.88, "lower_mark_eV": -6.0, "upper_mark_eV": -0.2}, "Se 4p": {"electrons_per_atom": 1.4, "centre_eV": -7.0, "lower_mark_eV": -7.4, "upper_mark_eV": -5.1}, "O 2p": {"electrons_per_atom": 4.9, "centre_eV": -3.32, "lower_mark_eV": -6.6, "upper_mark_eV": -1.5}}, "shares_within_0.3_eV_of_the_valence_band_top_percent": {"Cr 3d": 54, "O 2p": 40, "Ba 5d": 1, "Se 4p": 1, "the rest": 4}, "shares_within_0.3_eV_of_the_conduction_band_bottom_percent": {"Cr 3d": 60, "O 2p": 34, "Ba 5d": 1, "Se 4p": 1, "the rest": 4}, "shares_of_the_highest_filled_state_percent": {"Cr 3d": 51, "O 2p": 44, "the rest": 4}, "shares_of_the_lowest_empty_state_percent": {"Cr 3d": 62, "O 2p": 31, "Ba 5d": 1, "Se 4p": 1, "the rest": 5}}, "ground_state": {"method": "r²SCAN", "program": "our DFT code", "energy_above_hull_meV_per_atom": 149, "magnetic_order": "antiferromagnetic"}, "notes_on_the_results": {"notes": ["The highest energy at which Ba 5p holds most of the states is −10.34 eV, and the next band begins 2.85 eV above that.", "The remaining notes are on the crystal's structure and ground state.", "Without a U, the gap in r²SCAN of a compound with moments on an open d shell can be several times too narrow."]}, "run_times": {"this_property": ["Our DFT code, r²SCAN single point with density of states, 2 runs (18 atoms, 140 k-points, 832-point k-mesh for the density of states, spin-polarised): 2.1 min each on 16 vCPUs (AMD EPYC).", "Of these, the runs added for the analysis of the shells (methods run: r²SCAN) used 34 vCPU-minutes.", "Of these, the runs added for the analysis of the band edges (methods run: r²SCAN) used 34 vCPU-minutes.", "A calculation may also rest on runs that weren't added for it."]}}